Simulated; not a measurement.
{"formula": "SrMg2Sn2O7", "space_group": "I4/mmm", "property": "elastic stiffness", "method": {"name": "r²SCAN, from the stresses under strains of about 1% with the atoms relaxed, at 0 K", "program": "dft", "known_error": "In our tests of r²SCAN on semiconductors and insulators without moments, the bulk modulus was typically 6% from the measured one (167 crystals), and the shear modulus 4%, mostly too high (57)."}, "notes": ["The constants are the independent ones, in Voigt's notation, with x along a and y in the plane of a and b.", "The first three moduli are a polycrystal's, as Hill's means of Reuss's and Voigt's bounds, and they give the sound speeds and the Debye temperature. The hydrostatic bulk modulus is a single crystal's, in the limit of zero pressure. The minimum conductivity is Cahill's estimate of what vibrations alone would carry in the same solid fully disordered, at high temperature, and isn't the crystal's.", "An elastically stable crystal can still have unstable vibrations.", "The values leave out spin–orbit coupling.", "The remaining notes are on the crystal's structure and ground state.", "The gap of an oxide of Zn, Cd, In or tetravalent Sn in r²SCAN is often half the real one."], "structure": {"cell": {"a": 4.111, "c": 17.106}, "sites": [["Sr", "2a", 0, 0, 0], ["Mg", "4d", 0, 0.5, 0.25], ["Sn", "4e", 0, 0, 0.3837], ["O", "2b", 0, 0, 0.5], ["O", "4e", 0, 0, 0.2637], ["O", "8g", 0, 0.5, 0.1201]], "relaxed_in": "r²SCAN", "starting_structure": "a calculated one from the Alexandria database"}, "values": {"bulk_modulus_GPa": 157, "shear_modulus_GPa": 91.8, "young_modulus_GPa": 230, "poisson_ratio": 0.26, "elastically_stable": true, "elastic_constants_GPa": {"C11": 304, "C12": 107, "C13": 88.3, "C33": 247, "C44": 83.9, "C66": 103}, "density_g_per_cm3": 5.58, "hydrostatic_bulk_modulus_GPa": 156, "bulk_modulus_bounds_GPa": [156, 158], "shear_modulus_bounds_GPa": [91.3, 92.2], "universal_anisotropy_index": 0.07, "bulk_over_shear_modulus": 1.71, "young_moduli_along_x_y_z_GPa": [252, 252, 209], "linear_compressibilities_along_x_y_z_per_TPa": [1.85, 1.85, 2.73], "longitudinal_sound_speed_km_per_s": 7.07, "transverse_sound_speed_km_per_s": 4.06, "mean_sound_speed_km_per_s": 4.51, "debye_temperature_K": 585, "minimum_lattice_thermal_conductivity_W_per_m_K": 1.6}, "ground_state": {"method": "r²SCAN", "program": "dft", "energy_above_hull_meV_per_atom": 68, "magnetic_order": "none"}, "run_times": {"this_property": ["r²SCAN relaxation in a fixed cell for the elastic constants, 4 runs (12 atoms, 147 k-points): from 7 s (5 steps) to 12 s (4 steps) on 16 vCPUs, summing to 35 s.", "r²SCAN relaxation in a fixed cell for the elastic constants (12 atoms, 147 k-points, 2 steps): 6 s on 4 vCPUs (AMD EPYC).", "Together these used 9.7 vCPU-minutes."]}}